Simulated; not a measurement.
{"formula": "CaCu7O12", "space_group": "Im-3", "property": "electric field gradients and quadrupole couplings", "method": {"name": "r²SCAN", "program": "dft", "known_error": "In our tests on 74 crystals, none a known magnet or with a U, 83 quadrupole couplings lay typically 10% from the measured ones, but small ones can be far off, and in four salts with nearly degenerate d orbitals Fe's Mössbauer splittings were mostly 1.6 to 3 times too large."}, "notes": ["The gradients are for atoms at rest. Vzz is the tensor's principal value of largest size. A coupling is the size of eQVzz/h, for the isotope's tabulated quadrupole moment Q (Stone, IAEA, INDC(NDS)-0833, 2021). A site's number counts its element's sites in the structure's order.", "The gradients are those of the magnetic state, whose order, uneven filling of the orbitals or slight distortion can give a site a gradient or an asymmetry that the structure's symmetry forbids. Where it makes a site's atoms differ, the largest is given. An NQR line leaves out the hyperfine field of that order, which would split it.", "The remaining notes are on the crystal's structure and ground state.", "Without a U, r²SCAN can turn an insulating oxide or halide with moments into a metal.", "r²SCAN can give a metal moments that are too large, or that the real one lacks, and can choose the wrong order."], "caution": "Some of these results are doubtful; see the notes after them.", "structure": {"cell": {"a": 7.213}, "sites": [["Ca", "2a", 0, 0, 0], ["Cu", "6b", 0, 0.5, 0.5], ["Cu", "8c", 0.25, 0.25, 0.25], ["O", "24g", 0, 0.1729, 0.3118]], "relaxed_in": "r²SCAN", "starting_structure": "a calculated one from the Alexandria database"}, "values": {"sites": {"Ca": {"Vzz_1e21_V_per_m2": 0.0}, "Cu1": {"Vzz_1e21_V_per_m2": -10.7, "asymmetry": 0.12, "Vzz_axis": "along ⟨100⟩", "isotope": "63Cu", "quadrupole_coupling_size_MHz": 57.0, "highest_NQR_line_MHz": 28.6}, "Cu2": {"Vzz_1e21_V_per_m2": -1.07, "asymmetry": 0.0, "Vzz_axis": "along ⟨111⟩", "isotope": "63Cu", "quadrupole_coupling_size_MHz": 5.7, "highest_NQR_line_MHz": 2.85}, "O": {"Vzz_1e21_V_per_m2": -15.5, "asymmetry": 0.29, "isotope": "17O", "quadrupole_coupling_size_MHz": 9.58, "highest_NQR_line_MHz": 2.83}}}, "ground_state": {"method": "r²SCAN", "program": "dft", "energy_above_hull_meV_per_atom": 59, "magnetic_order": "antiferromagnetic"}, "notes_on_the_results": {"notes": ["By Löwdin's projections, Cu1's d orbitals hold 9.13 electrons, and dxy + dx²−y² − (dxz + dyz)/2 − dz² is −0.66, with z along the axis of Vzz; Cu2's d orbitals hold 9.04 electrons, and dxy + dx²−y² − (dxz + dyz)/2 − dz² is −0.02, with z along the axis of Vzz. These counts move charge from anions to cations, so they compare only between sites with like neighbours, and to about 0.03 electron. A positive imbalance makes Vzz more positive, but uneven p orbitals, which aren't counted, often outweigh it.", "At O, a coarser mesh of k-points may change the gradient by up to a quarter, or by 0.04 × 10²¹ V/m² where it is small."]}, "run_times": {"this_property": ["r²SCAN single point with electric field gradients, 2 runs (40 atoms, spin-polarised): 24 s (128 k-points) and 41 s (250 k-points) on 16 vCPUs (AMD EPYC).", "r²SCAN single point (40 atoms, 256 k-points, spin-polarised): 74 s on 16 vCPUs (AMD EPYC).", "Together these used 37 vCPU-minutes."]}}